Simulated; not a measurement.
{"formula": "Sr2SnS3F2", "space_group": "Pnma", "property": "formation and cohesive energy", "units": {"formation energy": "eV per atom", "cohesive energy": "eV per atom"}, "notes": ["The measured volume is a single paper's, mostly at room temperature, and other papers' can differ from it by 1 or 2%.", "These energies are for 0 K, without zero-point motion, and without spin–orbit coupling unless their method names it.", "The starting structure is a measured one from the Crystallography Open Database, with 32 atoms in the primitive cell.", "A method without structure_from relaxed the crystal itself. Its time sums all of its runs on this crystal, with any search of magnetic orders. A method with structure_from starts from that ground state, whose runs its time leaves out, and so does one with relaxed_again_from, which then relaxes the crystal by its own method. Runs on elements and free atoms, which many crystals share, are mostly left out too. Machines differ, so like runs' times can differ severalfold. K-points are counted before symmetry."], "calculated": {"the local density approximation": [{"method": "LDA", "program": "our DFT code", "notes": ["Its PAW files were made for PBE, and in tests two programs' LDA formation energies typically differed by 0.01 eV per atom, and by 0.02 in oxides."], "values": {"formation energy": -2.33}, "volume_above_measured_percent": -6.1, "vCPU_hours": 0.25, "longest_run": "Our DFT code, LDA single point (32 atoms, 16 k-points, spin-polarised): 24 s on 4 vCPUs (AMD EPYC)"}], "GGAs": [{"method": "BLYP", "program": "our DFT code", "values": {"formation energy": -2.233}, "volume_above_measured_percent": 9.7, "vCPU_hours": 0.32, "longest_run": "Our DFT code, BLYP single point (32 atoms, 16 k-points, spin-polarised): 29 s on 4 vCPUs (AMD EPYC)"}, {"method": "PBE", "program": "VASP 6.6.1", "values": {"formation energy": -2.173}, "volume_above_measured_percent": 4.1}, {"method": "PBE", "program": "our DFT code", "values": {"formation energy": -2.175}, "volume_above_measured_percent": 4.0, "vCPU_hours": 0.33, "longest_run": "Our DFT code, PBE single point (32 atoms, 16 k-points, spin-polarised): 26 s on 4 vCPUs (AMD EPYC)"}, {"method": "PBEsol", "program": "our DFT code", "values": {"formation energy": -2.211}, "volume_above_measured_percent": -2.0, "vCPU_hours": 0.28, "longest_run": "Our DFT code, PBEsol single point (32 atoms, 16 k-points, spin-polarised): 27 s on 4 vCPUs (AMD EPYC)"}, {"method": "PBEsol", "program": "VASP 6.6.1", "values": {"formation energy": -2.209}, "volume_above_measured_percent": -1.9}, {"method": "revPBE", "program": "our DFT code", "values": {"formation energy": -2.085}, "volume_above_measured_percent": 8.5, "vCPU_hours": 0.25, "longest_run": "Our DFT code, revPBE single point (32 atoms, 16 k-points, spin-polarised): 25 s on 4 vCPUs (AMD EPYC)", "notes_on_the_results": {"notes": ["Its formation energy is from fcc Sr (space group Fm-3m, ferromagnetic in revPBE, unlike the real metal), grey Sn (space group Fd-3m), orthorhombic S₈ (space group Fddd) and F₂ molecules."]}}, {"method": "RPBE", "program": "our DFT code", "values": {"formation energy": -2.083}, "volume_above_measured_percent": 10.1, "vCPU_hours": 0.28, "longest_run": "Our DFT code, RPBE single point (32 atoms, 16 k-points, spin-polarised): 27 s on 4 vCPUs (AMD EPYC)", "notes_on_the_results": {"notes": ["Its formation energy is from fcc Sr (space group Fm-3m, ferromagnetic in RPBE, unlike the real metal), grey Sn (space group Fd-3m), orthorhombic S₈ (space group Fddd) and F₂ molecules."]}}], "GGAs with dispersion forces": [{"method": "BEEF-vdW", "program": "VASP 6.6.1", "values": {"formation energy": -2.284}, "volume_above_measured_percent": 6.4}, {"method": "optB86b-vdW", "program": "VASP 6.6.1", "values": {"formation energy": -2.32}, "volume_above_measured_percent": -0.2}, {"method": "optB88-vdW", "program": "VASP 6.6.1", "values": {"formation energy": -2.372}, "volume_above_measured_percent": 1.2}, {"method": "PBE+D3", "program": "our DFT code", "values": {"formation energy": -2.263}, "volume_above_measured_percent": -0.4, "vCPU_hours": 0.34, "longest_run": "Our DFT code, PBE+D3 single point (32 atoms, 80 k-points): 27 s on 16 vCPUs (Intel Xeon)"}, {"method": "rev-vdW-DF2", "program": "VASP 6.6.1", "values": {"formation energy": -2.307}, "volume_above_measured_percent": 0.2}, {"method": "revPBE+D3", "program": "our DFT code", "values": {"formation energy": -2.261}, "volume_above_measured_percent": -0.5, "vCPU_hours": 0.32, "longest_run": "Our DFT code, revPBE+D3 single point (32 atoms, 16 k-points, spin-polarised): 26 s on 4 vCPUs (AMD EPYC)"}, {"method": "rVV10", "program": "VASP 6.6.1", "values": {"formation energy": -2.309}, "volume_above_measured_percent": 2.4}, {"method": "vdW-DF-cx", "program": "VASP 6.6.1", "values": {"formation energy": -2.284}, "volume_above_measured_percent": -1.4}, {"method": "vdW-DF2", "program": "VASP 6.6.1", "values": {"formation energy": -2.395}, "volume_above_measured_percent": 8.7}, {"method": "vdW-DF3-opt2", "program": "VASP 6.6.1", "values": {"formation energy": -2.32}, "volume_above_measured_percent": -0.7}], "meta-GGAs": [{"method": "LAK", "program": "VASP 6.6.1", "values": {"formation energy": -2.466}, "volume_above_measured_percent": 3.6}, {"method": "MS2", "program": "VASP 6.6.1", "values": {"formation energy": -2.259}, "volume_above_measured_percent": 0.5}, {"method": "OFR2", "program": "VASP 6.6.1", "notes": ["In our tests this functional took one or more elements, which it isn't run on, to energies that seem too low by over 0.1 eV per atom. A compound could do the same."], "values": {"formation energy": -2.245}, "volume_above_measured_percent": -1.6}, {"method": "r²SCAN", "program": "our DFT code", "values": {"formation energy": -2.43, "cohesive energy": 4.61}, "volume_above_measured_percent": 1.3, "vCPU_hours": 0.38, "longest_run": "Our DFT code, r²SCAN single point (32 atoms, 16 k-points, spin-polarised): 34 s on 4 vCPUs (AMD EPYC)"}, {"method": "r²SCAN", "program": "VASP 6.6.1", "values": {"formation energy": -2.436, "cohesive energy": 4.59}, "volume_above_measured_percent": 1.2}, {"method": "r²SCAN", "program": "ABINIT 10.8.3", "notes": ["With this program's PAW files, the formation energies of some oxides, nitrides and fluorides lay 0.04 to 0.07 eV per atom from another program's in tests."], "values": {"formation energy": -2.436}, "volume_above_measured_percent": 1.2}, {"method": "r²SCAN+D3", "program": "our DFT code", "values": {"formation energy": -2.472}, "volume_above_measured_percent": -0.6, "vCPU_hours": 0.33, "longest_run": "Our DFT code, r²SCAN+D3 single point (32 atoms, 16 k-points, spin-polarised): 35 s on 4 vCPUs (AMD EPYC)", "notes_on_the_results": {"notes": ["Its formation energy is from fcc Sr (space group Fm-3m, ferromagnetic in r²SCAN+D3, unlike the real metal; the moments lower it by about 8 meV per atom), grey Sn (space group Fd-3m), orthorhombic S₈ (space group Fddd) and F₂ molecules."]}}, {"method": "r²SCAN+D4", "program": "our DFT code", "values": {"formation energy": -2.452}, "volume_above_measured_percent": 0.1, "vCPU_hours": 0.33, "longest_run": "Our DFT code, r²SCAN+D4 single point (32 atoms, 16 k-points, spin-polarised): 32 s on 4 vCPUs (AMD EPYC)", "notes_on_the_results": {"notes": ["Its formation energy is from fcc Sr (space group Fm-3m, ferromagnetic in r²SCAN+D4, unlike the real metal; the moments lower it by about 8 meV per atom), grey Sn (space group Fd-3m), orthorhombic S₈ (space group Fddd) and F₂ molecules."]}}, {"method": "r²SCAN+rVV10", "program": "our DFT code", "values": {"formation energy": -2.47, "cohesive energy": 4.76}, "volume_above_measured_percent": -0.7, "vCPU_hours": 0.52, "longest_run": "Our DFT code, r²SCAN+rVV10 single point (32 atoms, 16 k-points, spin-polarised): 27 s on 16 vCPUs (Intel Xeon)", "notes_on_the_results": {"notes": ["Its formation energy is from fcc Sr (space group Fm-3m, ferromagnetic in r²SCAN+rVV10, unlike the real metal; the moments lower it by about 8 meV per atom), grey Sn (space group Fd-3m), orthorhombic S₈ (space group Fddd) and F₂ molecules."]}}, {"method": "SCAN", "program": "VASP 6.6.1", "values": {"formation energy": -2.412}, "volume_above_measured_percent": -0.4, "notes_on_the_results": {"notes": ["Its formation energy is from fcc Sr (space group Fm-3m, ferromagnetic in SCAN, unlike the real metal), grey Sn (space group Fd-3m), orthorhombic S₈ (space group Fddd) and F₂ molecules."]}}, {"method": "r²SCAN+rVV10, corrected for spin–orbit coupling", "program": "our DFT code", "structure_from": "r²SCAN+rVV10", "spin_orbit_shift_from": {"formation energy": "r²SCAN+rVV10+SOC in our DFT code"}, "values": {"formation energy": -2.469}, "vCPU_hours": 0.093, "longest_run": "Our DFT code, r²SCAN+rVV10+SOC single point with band energies (32 atoms, 12 k-points, bands at 11 k-points): 21 s on 16 vCPUs (AMD EPYC)", "notes_on_the_results": {"notes": ["Its formation energy is from fcc Sr (space group Fm-3m, ferromagnetic in r²SCAN+rVV10, unlike the real metal; the moments lower it by about 8 meV per atom), grey Sn (space group Fd-3m), orthorhombic S₈ (space group Fddd) and F₂ molecules."]}}, {"method": "r²SCAN, corrected for spin–orbit coupling", "program": "our DFT code", "structure_from": "r²SCAN", "spin_orbit_shift_from": {"formation energy": "r²SCAN+SOC in our DFT code"}, "values": {"formation energy": -2.429}, "vCPU_hours": 0.11, "longest_run": "Our DFT code, r²SCAN+SOC single point with band energies (32 atoms, 12 k-points, bands at 12 k-points): 24 s on 16 vCPUs (AMD EPYC)"}], "hybrid functionals": [{"method": "B3LYP", "program": "our DFT code", "values": {"formation energy": -2.377}, "volume_above_measured_percent": 6.4, "vCPU_hours": 1.4, "longest_run": "Our DFT code, B3LYP relaxation (32 atoms, 12 k-points, 6 steps): 72 s on 32 vCPUs (AMD EPYC)"}, {"method": "HSE06", "program": "our DFT code", "values": {"formation energy": -2.304}, "volume_above_measured_percent": 1.9, "vCPU_hours": 1.4, "longest_run": "Our DFT code, HSE06 single point with band energies (32 atoms, 18 k-points, bands at 1 k-point): 62 s on 32 vCPUs (Intel Xeon)", "notes_on_the_results": {"notes": ["Its formation energy is from fcc Sr (space group Fm-3m, ferromagnetic in the lowest state that our search found in HSE06, unlike the real metal; the moments lower it by about 5 meV per atom), grey Sn (space group Fd-3m), orthorhombic S₈ (space group Fddd) and F₂ molecules."]}}, {"method": "HSE06", "program": "VASP 6.6.1", "values": {"formation energy": -2.3}, "volume_above_measured_percent": 2.0}, {"method": "HSE06+D3", "program": "our DFT code", "values": {"formation energy": -2.42}, "volume_above_measured_percent": -3.4, "vCPU_hours": 1.9, "longest_run": "Our DFT code, HSE06+D3 relaxation (32 atoms, 12 k-points, 6 steps): 1.9 min on 32 vCPUs (AMD EPYC)", "notes_on_the_results": {"notes": ["Its formation energy is from fcc Sr (space group Fm-3m, ferromagnetic in the lowest state that our search found in HSE06+D3, unlike the real metal; the moments lower it by about 5 meV per atom), grey Sn (space group Fd-3m), orthorhombic S₈ (space group Fddd) and F₂ molecules."]}}, {"method": "HSEsol", "program": "our DFT code", "values": {"formation energy": -2.344}, "volume_above_measured_percent": -2.3, "vCPU_hours": 12, "longest_run": "Our DFT code, HSEsol relaxation (32 atoms, 12 k-points, 7 steps): 18 min on 32 vCPUs (AMD EPYC)", "notes_on_the_results": {"notes": ["Its formation energy is from fcc Sr (space group Fm-3m, ferromagnetic in the lowest state that our search found in HSEsol, unlike the real metal), grey Sn (space group Fd-3m), orthorhombic S₈ (space group Fddd) and F₂ molecules."]}}, {"method": "PBE0", "program": "our DFT code", "values": {"formation energy": -2.322}, "volume_above_measured_percent": 1.7, "vCPU_hours": 1.5, "longest_run": "Our DFT code, PBE0 relaxation (32 atoms, 12 k-points, 6 steps): 76 s on 32 vCPUs (AMD EPYC)"}, {"method": "r²SCAN0", "program": "our DFT code", "values": {"formation energy": -2.487}, "volume_above_measured_percent": 0.3, "vCPU_hours": 1.7, "longest_run": "Our DFT code, r²SCAN0 single point with band energies (32 atoms, 18 k-points, bands at 1 k-point): 70 s on 32 vCPUs (AMD EPYC)", "notes_on_the_results": {"notes": ["Its formation energy is from fcc Sr (space group Fm-3m, ferromagnetic in the lowest state that our search found in r²SCAN0, unlike the real metal), grey Sn (space group Fd-3m), orthorhombic S₈ (space group Fddd) and F₂ molecules."]}}, {"method": "r²SCANh", "program": "our DFT code", "values": {"formation energy": -2.454}, "volume_above_measured_percent": 0.9, "vCPU_hours": 1.3, "longest_run": "Our DFT code, r²SCANh relaxation (32 atoms, 12 k-points, 5 steps): 47 s on 32 vCPUs (AMD EPYC)", "notes_on_the_results": {"notes": ["Its formation energy is from fcc Sr (space group Fm-3m, ferromagnetic in the lowest state that our search found in r²SCANh, unlike the real metal; the moments lower it by about 15 meV per atom), grey Sn (space group Fd-3m), orthorhombic S₈ (space group Fddd) and F₂ molecules."]}}, {"method": "HSE06, corrected for spin–orbit coupling", "program": "our DFT code", "structure_from": "HSE06", "spin_orbit_shift_from": {"formation energy": "r²SCAN+SOC in our DFT code"}, "values": {"formation energy": -2.302}, "vCPU_hours": 1.3, "longest_run": "Our DFT code, HSE06+SOC single point (32 atoms, 9 k-points): 2.2 min on 32 vCPUs (Intel Xeon)", "notes_on_the_results": {"notes": ["Its formation energy is from fcc Sr (space group Fm-3m, ferromagnetic in the lowest state that our search found in HSE06, unlike the real metal; the moments lower it by about 5 meV per atom), grey Sn (space group Fd-3m), orthorhombic S₈ (space group Fddd) and F₂ molecules."]}}]}, "without_a_value": [{"methods": ["AM05 in VASP"], "why": "It ran, and gave no value of this that we count. Its report says: Elemental S couldn't be calculated in AM05, so there is no formation energy."}, {"methods": ["revTPSS in VASP"], "why": "Our set-up doesn't run it."}, {"methods": ["r²SCAN-L in VASP"], "why": "Our set-up doesn't run it."}], "notes_on_the_results": {"notes_on_several_methods": [{"methods": ["r²SCAN", "r²SCAN, corrected for spin–orbit coupling"], "note": "Its formation energy is from fcc Sr (space group Fm-3m, ferromagnetic in r²SCAN, unlike the real metal; the moments lower it by about 8 meV per atom), grey Sn (space group Fd-3m), orthorhombic S₈ (space group Fddd) and F₂ molecules."}]}}